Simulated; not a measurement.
{"material": "Zn₀.₆₈₇₅Mg₀.₃₁₂₅S₀.₁₂₅Te₀.₈₇₅/In₀.₁₂₅Al₀.₅Ga₀.₃₇₅Sb on GaSb(110)", "family": "junctions between semiconductors of different families", "design": {"substrate": "GaSb", "face": "110", "first": "Zn0.6875Mg0.3125S0.125Te0.875", "second": "In0.125Al0.5Ga0.375Sb"}, "junction": "Zn₀.₆₈₇₅Mg₀.₃₁₂₅S₀.₁₂₅Te₀.₈₇₅/In₀.₁₂₅Al₀.₅Ga₀.₃₇₅Sb on GaSb(110)", "substrate": "GaSb", "face": "110", "method": "VASP. Each layer is strained to the substrate's lattice and relaxed in r²SCAN+rVV10. Its band edges are HSE06's, plus the shift that spin–orbit coupling gives the valence edge in r²SCAN. A superlattice of the two, relaxed in r²SCAN, lines them up. An alloy's conduction edge is the centre of its lowest unfolded valley. Its valence edge comes from the centre of its cell's three top levels, split again by the standard three-band formula, with its parents' calculated splitting under this strain and the cell's own strength of spin–orbit coupling.", "check_against_measurements": {"summary": "Against 14 measured junctions between families, the barrier for holes missed by 0.38 eV on average and by up to 0.75. Ten have germanium or its tin alloy as one side, six of them from one laboratory, and all ten steps came out too large in size. Only two join a III–V to a II–VI, and both came out about 0.2 eV too small. The other two, with silicon and copper chloride, came out 0.6 eV too small, and silicon-rich layers were left out of these rules after that was seen. Ten were measured on (001), where the offset depends on the interface's make-up, and all were calculated on (110). Barriers for electrons missed by 0.34 on average, their changes were no better than predicting none, and the gaps weren't scored.", "properties": {"barrier for holes": {"bar": "missed, with values 0.38 eV off on average against a bar of 0.34, though its error in a change is 0.17 where predicting no change has 0.49", "least_change_taken_as_resolved": "0.65 eV"}}, "failed": {"barrier for electrons": "an error in a change of 0.34 eV, against a bar of 0.17 and 0.33 for predicting no change"}}, "limits": "The atoms are at rest and the interfaces abrupt. Each layer is taken as coherent and uniform, whether or not it could be grown so. This method's gaps are mostly too small, by up to about 0.3 eV in cubic III–V compounds, 0.5 in cubic II–VI ones and 0.9 in ZnO, so it can close a narrow gap that is really open. Real interfaces between families mix and dope each other, which is left out. Against the centre of the top levels in cells of 256 atoms, in r²SCAN without spin–orbit coupling, an alloy's valence edge was mostly within 0.04 eV, but up to 0.12 too low in alloys of very unlike anions, whose highest, partly localised level lay up to 0.18 above it. The small cell also mixes the valleys, so the conduction edge can lie 0.3 eV above the cell's lowest level, and is then uncertain by about 0.1.", "definition": "A barrier is the step in energy that a carrier meets in passing from the first layer into the second, as the mean of the superlattice's two interfaces. For electrons it is the second layer's conduction edge less the first's, and for holes the first layer's valence edge less the second's.", "barriers_eV": {"HSE06": {"electrons": -0.088, "holes": -1.009}, "HSE06 with spin–orbit coupling": {"electrons": -0.088, "holes": -0.953}}, "alignment_as_calculated": "of type I, with both carriers in the second layer, though its smaller barrier is near enough to zero for the method's error to change the type", "first_layer": {"material": "Zn0.6875Mg0.3125S0.125Te0.875", "cell": "one special quasirandom structure of 32 atoms", "unstrained_a_by_Vegards_law_A": 6.108, "mean_strain_in_plane_percent": 0.02, "strain_along_growth_axis_percent": -0.13, "mean_tensile_stress_in_plane_GPa": -0.0, "mean_bond_lengths_A": {"Mg–S": 2.474, "Mg–Te": 2.756, "Zn–S": 2.417, "Zn–Te": 2.644}, "band_gap_eV": {"HSE06": 2.35, "HSE06 with spin–orbit coupling": 2.096}, "HSE06_valleys_above_conduction_edge_eV": {"Γ": [0.0], "L": [0.72, 0.68, 0.73, 0.73], "X": [0.76, 0.78, 0.7], "Δ": [0.86, 0.87, 0.79]}, "splitting_of_top_two_valence_bands_from_its_parents_under_this_strain_eV": 0.001, "small_cells_own_highest_level_above_the_valence_edge_eV": 0.021, "structure_before_relaxing": {"cell_A": [[8.639, 0.0, 0.0], [0.0, 12.218, 0.0], [0.0, 0.0, 8.637]], "symbols": ["Zn", "Te", "Mg", "Te", "Zn", "Te", "Zn", "Te", "Mg", "Te", "Zn", "Te", "Mg", "Te", "Mg", "Te", "Zn", "Te", "Zn", "Te", "Zn", "Te", "Zn", "Te", "Zn", "Te", "Zn", "Te", "Mg", "S", "Zn", "S"], "positions_A": [[0.0, 0.0, 1.08], [0.0, 1.527, 3.239], [2.16, 3.054, 3.239], [2.16, 4.582, 1.08], [0.0, 0.0, 5.398], [0.0, 1.527, 7.558], [2.16, 3.054, 7.558], [2.16, 4.582, 5.398], [0.0, 6.109, 1.08], [0.0, 7.636, 3.239], [2.16, 9.164, 3.239], [2.16, 10.691, 1.08], [0.0, 6.109, 5.398], [0.0, 7.636, 7.558], [2.16, 9.164, 7.558], [2.16, 10.691, 5.398], [4.32, 0.0, 1.08], [4.32, 1.527, 3.239], [6.48, 3.054, 3.239], [6.48, 4.582, 1.08], [4.32, 0.0, 5.398], [4.32, 1.527, 7.558], [6.48, 3.054, 7.558], [6.48, 4.582, 5.398], [4.32, 6.109, 1.08], [4.32, 7.636, 3.239], [6.48, 9.164, 3.239], [6.48, 10.691, 1.08], [4.32, 6.109, 5.398], [4.32, 7.636, 7.558], [6.48, 9.164, 7.558], [6.48, 10.691, 5.398]]}, "structure_after_relaxing": {"cell_A": [[8.639, 0.0, 0.0], [0.0, 12.218, 0.0], [0.0, 0.0, 8.627]], "symbols": ["Zn", "Te", "Mg", "Te", "Zn", "Te", "Zn", "Te", "Mg", "Te", "Zn", "Te", "Mg", "Te", "Mg", "Te", "Zn", "Te", "Zn", "Te", "Zn", "Te", "Zn", "Te", "Zn", "Te", "Zn", "Te", "Mg", "S", "Zn", "S"], "positions_A": [[-0.037, -0.051, 1.063], [-0.099, 1.392, 3.269], [2.186, 2.999, 3.219], [2.273, 4.645, 0.967], [-0.202, -0.183, 5.433], [-0.02, 1.455, 7.534], [2.169, 2.97, 7.52], [2.21, 4.58, 5.458], [-0.042, 6.173, 1.08], [-0.043, 7.861, 3.255], [2.191, 9.257, 3.244], [2.174, 10.736, 1.093], [-0.046, 6.112, 5.362], [-0.118, 7.79, 7.505], [2.365, 9.029, 7.558], [2.182, 10.733, 5.392], [4.34, -0.006, 1.07], [4.398, 1.373, 3.281], [6.435, 2.981, 3.202], [6.397, 4.532, 1.062], [4.499, -0.162, 5.423], [4.341, 1.451, 7.522], [6.475, 2.981, 7.56], [6.436, 4.452, 5.385], [4.406, 6.285, 0.925], [4.35, 7.739, 3.188], [6.428, 9.381, 3.387], [6.442, 10.669, 1.04], [4.379, 6.278, 5.58], [4.457, 7.708, 7.598], [6.319, 9.238, 7.413], [6.43, 10.651, 5.438]]}}, "second_layer": {"material": "In0.125Al0.5Ga0.375Sb", "cell": "one special quasirandom structure of 32 atoms", "unstrained_a_by_Vegards_law_A": 6.189, "mean_strain_in_plane_percent": -1.29, "strain_along_growth_axis_percent": 0.87, "mean_tensile_stress_in_plane_GPa": -1.5, "mean_bond_lengths_A": {"Al–Sb": 2.654, "Ga–Sb": 2.645, "In–Sb": 2.774}, "band_gap_eV": {"HSE06": 1.252, "HSE06 with spin–orbit coupling": 1.055}, "HSE06_valleys_above_conduction_edge_eV": {"L": [0.22, 0.2, 0.0, 0.02], "Δ": [0.25, 0.25, 0.12], "Γ": [0.15], "X": [0.36, 0.36, 0.16]}, "splitting_of_top_two_valence_bands_from_its_parents_under_this_strain_eV": 0.103, "small_cells_own_highest_level_above_the_valence_edge_eV": -0.002, "structure_before_relaxing": {"cell_A": [[8.639, 0.0, 0.0], [0.0, 12.218, 0.0], [0.0, 0.0, 8.821]], "symbols": ["In", "Sb", "Al", "Sb", "Al", "Sb", "Ga", "Sb", "Ga", "Sb", "Ga", "Sb", "In", "Sb", "Ga", "Sb", "Al", "Sb", "Al", "Sb", "Al", "Sb", "Al", "Sb", "Ga", "Sb", "Al", "Sb", "Al", "Sb", "Ga", "Sb"], "positions_A": [[0.0, 0.0, 1.103], [0.0, 1.527, 3.308], [2.16, 3.054, 3.308], [2.16, 4.582, 1.103], [0.0, 0.0, 5.513], [0.0, 1.527, 7.719], [2.16, 3.054, 7.719], [2.16, 4.582, 5.513], [0.0, 6.109, 1.103], [0.0, 7.636, 3.308], [2.16, 9.164, 3.308], [2.16, 10.691, 1.103], [0.0, 6.109, 5.513], [0.0, 7.636, 7.719], [2.16, 9.164, 7.719], [2.16, 10.691, 5.513], [4.32, 0.0, 1.103], [4.32, 1.527, 3.308], [6.48, 3.054, 3.308], [6.48, 4.582, 1.103], [4.32, 0.0, 5.513], [4.32, 1.527, 7.719], [6.48, 3.054, 7.719], [6.48, 4.582, 5.513], [4.32, 6.109, 1.103], [4.32, 7.636, 3.308], [6.48, 9.164, 3.308], [6.48, 10.691, 1.103], [4.32, 6.109, 5.513], [4.32, 7.636, 7.719], [6.48, 9.164, 7.719], [6.48, 10.691, 5.513]]}, "structure_after_relaxing": {"cell_A": [[8.639, 0.0, 0.0], [0.0, 12.218, 0.0], [0.0, 0.0, 8.829]], "symbols": ["In", "Sb", "Al", "Sb", "Al", "Sb", "Ga", "Sb", "Ga", "Sb", "Ga", "Sb", "In", "Sb", "Ga", "Sb", "Al", "Sb", "Al", "Sb", "Al", "Sb", "Al", "Sb", "Ga", "Sb", "Al", "Sb", "Al", "Sb", "Ga", "Sb"], "positions_A": [[0.003, 0.013, 1.101], [-0.001, 1.587, 3.396], [2.188, 3.068, 3.305], [2.161, 4.585, 1.093], [0.006, -0.001, 5.525], [0.01, 1.598, 7.646], [2.188, 3.073, 7.735], [2.25, 4.514, 5.529], [0.006, 6.127, 1.095], [0.009, 7.693, 3.218], [2.188, 9.161, 3.307], [2.248, 10.617, 1.105], [0.004, 6.13, 5.517], [0.0, 7.701, 7.809], [2.186, 9.166, 7.73], [2.161, 10.656, 5.518], [4.314, 0.009, 1.098], [4.32, 1.49, 3.301], [6.451, 3.071, 3.303], [6.48, 4.596, 1.103], [4.316, -0.003, 5.524], [4.31, 1.504, 7.735], [6.452, 3.075, 7.731], [6.386, 4.524, 5.516], [4.316, 6.125, 1.096], [4.312, 7.602, 3.309], [6.453, 9.169, 3.309], [6.388, 10.627, 1.094], [4.314, 6.128, 5.521], [4.319, 7.614, 7.724], [6.453, 9.165, 7.731], [6.481, 10.668, 5.533]]}}, "superlattice_before_relaxing": {"cell_A": [[8.639, 0.0, 0.0], [0.0, 12.218, 0.0], [0.0, 0.0, 34.911]], "symbols": ["Zn", "Te", "Mg", "Te", "Zn", "Te", "Zn", "Te", "Mg", "Te", "Zn", "Te", "Mg", "Te", "Mg", "Te", "Zn", "Te", "Zn", "Te", "Zn", "Te", "Zn", "Te", "Zn", "Te", "Zn", "Te", "Mg", "S", "Zn", "S", "Zn", "Te", "Mg", "Te", "Zn", "Te", "Zn", "Te", "Mg", "Te", "Zn", "Te", "Mg", "Te", "Mg", "Te", "Zn", "Te", "Zn", "Te", "Zn", "Te", "Zn", "Te", "Zn", "Te", "Zn", "Te", "Mg", "S", "Zn", "S", "In", "Sb", "Al", "Sb", "Al", "Sb", "Ga", "Sb", "Ga", "Sb", "Ga", "Sb", "In", "Sb", "Ga", "Sb", "Al", "Sb", "Al", "Sb", "Al", "Sb", "Al", "Sb", "Ga", "Sb", "Al", "Sb", "Al", "Sb", "Ga", "Sb", "In", "Sb", "Al", "Sb", "Al", "Sb", "Ga", "Sb", "Ga", "Sb", "Ga", "Sb", "In", "Sb", "Ga", "Sb", "Al", "Sb", "Al", "Sb", "Al", "Sb", "Al", "Sb", "Ga", "Sb", "Al", "Sb", "Al", "Sb", "Ga", "Sb"], "positions_A": [[8.603, 12.167, 1.063], [8.54, 1.392, 3.269], [2.186, 2.999, 3.219], [2.273, 4.645, 0.967], [8.437, 12.035, 5.433], [8.619, 1.455, 7.534], [2.169, 2.97, 7.52], [2.21, 4.58, 5.458], [8.597, 6.173, 1.08], [8.597, 7.861, 3.255], [2.191, 9.257, 3.244], [2.174, 10.736, 1.093], [8.593, 6.112, 5.362], [8.521, 7.79, 7.505], [2.365, 9.029, 7.558], [2.182, 10.733, 5.392], [4.34, 12.212, 1.07], [4.398, 1.373, 3.281], [6.435, 2.981, 3.202], [6.397, 4.532, 1.062], [4.499, 12.056, 5.423], [4.341, 1.451, 7.522], [6.475, 2.981, 7.56], [6.436, 4.452, 5.385], [4.406, 6.285, 0.925], [4.35, 7.739, 3.188], [6.428, 9.381, 3.387], [6.442, 10.669, 1.04], [4.379, 6.278, 5.58], [4.457, 7.708, 7.598], [6.319, 9.238, 7.413], [6.43, 10.651, 5.438], [8.603, 12.167, 9.69], [8.54, 1.392, 11.896], [2.186, 2.999, 11.845], [2.273, 4.645, 9.593], [8.437, 12.035, 14.059], [8.619, 1.455, 16.16], [2.169, 2.97, 16.147], [2.21, 4.58, 14.084], [8.597, 6.173, 9.707], [8.597, 7.861, 11.881], [2.191, 9.257, 11.87], [2.174, 10.736, 9.72], [8.593, 6.112, 13.988], [8.521, 7.79, 16.132], [2.365, 9.029, 16.185], [2.182, 10.733, 14.019], [4.34, 12.212, 9.697], [4.398, 1.373, 11.908], [6.435, 2.981, 11.829], [6.397, 4.532, 9.689], [4.499, 12.056, 14.05], [4.341, 1.451, 16.149], [6.475, 2.981, 16.186], [6.436, 4.452, 14.011], [4.406, 6.285, 9.552], [4.35, 7.739, 11.814], [6.428, 9.381, 12.014], [6.442, 10.669, 9.666], [4.379, 6.278, 14.207], [4.457, 7.708, 16.224], [6.319, 9.238, 16.039], [6.43, 10.651, 14.065], [0.003, 0.013, 18.355], [8.639, 1.587, 20.649], [2.188, 3.068, 20.558], [2.161, 4.585, 18.347], [0.006, 12.217, 22.779], [0.01, 1.598, 24.899], [2.188, 3.073, 24.989], [2.25, 4.514, 22.782], [0.006, 6.127, 18.348], [0.009, 7.693, 20.471], [2.188, 9.161, 20.56], [2.248, 10.617, 18.358], [0.004, 6.13, 22.771], [0.0, 7.701, 25.062], [2.186, 9.166, 24.983], [2.161, 10.656, 22.771], [4.314, 0.009, 18.352], [4.32, 1.49, 20.554], [6.451, 3.071, 20.556], [6.48, 4.596, 18.356], [4.316, 12.215, 22.777], [4.31, 1.504, 24.989], [6.452, 3.075, 24.985], [6.386, 4.524, 22.77], [4.316, 6.125, 18.35], [4.312, 7.602, 20.562], [6.453, 9.169, 20.562], [6.388, 10.627, 18.348], [4.314, 6.128, 22.774], [4.319, 7.614, 24.977], [6.453, 9.165, 24.984], [6.481, 10.668, 22.786], [0.003, 0.013, 27.183], [8.639, 1.587, 29.478], [2.188, 3.068, 29.387], [2.161, 4.585, 27.175], [0.006, 12.217, 31.607], [0.01, 1.598, 33.728], [2.188, 3.073, 33.817], [2.25, 4.514, 31.611], [0.006, 6.127, 27.177], [0.009, 7.693, 29.299], [2.188, 9.161, 29.388], [2.248, 10.617, 27.187], [0.004, 6.13, 31.599], [0.0, 7.701, 33.891], [2.186, 9.166, 33.812], [2.161, 10.656, 31.6], [4.314, 0.009, 27.18], [4.32, 1.49, 29.383], [6.451, 3.071, 29.385], [6.48, 4.596, 27.185], [4.316, 12.215, 31.606], [4.31, 1.504, 33.817], [6.452, 3.075, 33.813], [6.386, 4.524, 31.598], [4.316, 6.125, 27.178], [4.312, 7.602, 29.391], [6.453, 9.169, 29.391], [6.388, 10.627, 27.176], [4.314, 6.128, 31.602], [4.319, 7.614, 33.806], [6.453, 9.165, 33.813], [6.481, 10.668, 31.615]]}, "superlattice_after_relaxing": {"cell_A": [[8.639, 0.0, 0.0], [0.0, 12.218, 0.0], [0.0, 0.0, 34.911]], "symbols": ["Zn", "Te", "Mg", "Te", "Zn", "Te", "Zn", "Te", "Mg", "Te", "Zn", "Te", "Mg", "Te", "Mg", "Te", "Zn", "Te", "Zn", "Te", "Zn", "Te", "Zn", "Te", "Zn", "Te", "Zn", "Te", "Mg", "S", "Zn", "S", "Zn", "Te", "Mg", "Te", "Zn", "Te", "Zn", "Te", "Mg", "Te", "Zn", "Te", "Mg", "Te", "Mg", "Te", "Zn", "Te", "Zn", "Te", "Zn", "Te", "Zn", "Te", "Zn", "Te", "Zn", "Te", "Mg", "S", "Zn", "S", "In", "Sb", "Al", "Sb", "Al", "Sb", "Ga", "Sb", "Ga", "Sb", "Ga", "Sb", "In", "Sb", "Ga", "Sb", "Al", "Sb", "Al", "Sb", "Al", "Sb", "Al", "Sb", "Ga", "Sb", "Al", "Sb", "Al", "Sb", "Ga", "Sb", "In", "Sb", "Al", "Sb", "Al", "Sb", "Ga", "Sb", "Ga", "Sb", "Ga", "Sb", "In", "Sb", "Ga", "Sb", "Al", "Sb", "Al", "Sb", "Al", "Sb", "Al", "Sb", "Ga", "Sb", "Al", "Sb", "Al", "Sb", "Ga", "Sb"], "positions_A": [[8.614, 12.203, 1.005], [8.532, 1.283, 3.308], [2.163, 2.856, 3.264], [2.245, 4.527, 1.04], [8.433, 11.931, 5.456], [8.618, 1.374, 7.537], [2.167, 2.888, 7.534], [2.224, 4.492, 5.464], [8.627, 6.117, 1.104], [8.586, 7.767, 3.297], [2.173, 9.161, 3.191], [2.159, 10.686, 1.032], [8.616, 6.026, 5.414], [8.529, 7.704, 7.549], [2.369, 8.952, 7.556], [2.171, 10.631, 5.365], [4.338, 12.182, 0.981], [4.388, 1.262, 3.273], [6.434, 2.86, 3.223], [6.401, 4.476, 1.108], [4.481, 11.97, 5.43], [4.337, 1.365, 7.534], [6.472, 2.901, 7.545], [6.442, 4.383, 5.378], [4.341, 6.179, 1.04], [4.337, 7.663, 3.271], [6.424, 9.291, 3.424], [6.471, 10.655, 1.099], [4.382, 6.196, 5.642], [4.451, 7.626, 7.639], [6.32, 9.153, 7.442], [6.418, 10.564, 5.471], [8.6, 12.09, 9.687], [8.537, 1.309, 11.885], [2.172, 2.913, 11.857], [2.272, 4.555, 9.612], [8.434, 11.932, 14.03], [8.613, 1.476, 16.035], [2.156, 3.0, 16.232], [2.23, 4.508, 14.081], [8.61, 6.087, 9.749], [8.602, 7.765, 11.937], [2.19, 9.175, 11.869], [2.171, 10.653, 9.718], [8.618, 6.021, 14.052], [8.537, 7.669, 16.234], [2.394, 8.919, 16.221], [2.179, 10.626, 14.046], [4.34, 12.13, 9.718], [4.388, 1.289, 11.936], [6.429, 2.898, 11.831], [6.406, 4.447, 9.686], [4.503, 11.956, 14.075], [4.341, 1.444, 16.157], [6.484, 3.033, 16.242], [6.443, 4.395, 13.988], [4.406, 6.193, 9.583], [4.344, 7.657, 11.832], [6.429, 9.283, 12.025], [6.443, 10.586, 9.687], [4.388, 6.194, 14.214], [4.461, 7.577, 16.252], [6.312, 9.178, 16.114], [6.435, 10.546, 14.071], [-0.004, -0.046, 18.417], [8.646, 1.699, 20.595], [2.202, 3.197, 20.534], [2.18, 4.645, 18.278], [0.006, 12.329, 22.742], [0.007, 1.678, 24.888], [2.187, 3.152, 24.974], [2.244, 4.604, 22.775], [-0.009, 6.132, 18.418], [0.015, 7.798, 20.46], [2.197, 9.28, 20.586], [2.284, 10.642, 18.364], [0.002, 6.226, 22.751], [-0.001, 7.803, 25.036], [2.188, 9.263, 24.983], [2.158, 10.759, 22.788], [4.31, 0.058, 18.418], [4.321, 1.604, 20.557], [6.445, 3.179, 20.558], [6.476, 4.621, 18.316], [4.317, 12.306, 22.76], [4.316, 1.593, 24.967], [6.456, 3.161, 24.986], [6.392, 4.614, 22.776], [4.353, 6.196, 18.303], [4.308, 7.691, 20.521], [6.445, 9.26, 20.52], [6.339, 10.644, 18.268], [4.315, 6.207, 22.738], [4.321, 7.709, 24.941], [6.453, 9.268, 24.955], [6.485, 10.766, 22.745], [0.001, 0.101, 27.187], [8.638, 1.691, 29.479], [2.186, 3.172, 29.367], [2.159, 4.678, 27.15], [0.003, 12.327, 31.618], [0.001, 1.559, 33.847], [2.188, 3.022, 33.71], [2.241, 4.603, 31.601], [0.004, 6.218, 27.137], [0.008, 7.776, 29.259], [2.191, 9.239, 29.369], [2.253, 10.71, 27.182], [0.0, 6.238, 31.57], [0.002, 7.791, 33.854], [2.174, 9.229, 33.689], [2.165, 10.777, 31.542], [4.316, 0.106, 27.159], [4.322, 1.604, 29.343], [6.453, 3.178, 29.385], [6.482, 4.688, 27.176], [4.319, 12.323, 31.55], [4.323, 1.502, 33.805], [6.455, 3.052, 33.761], [6.393, 4.608, 31.617], [4.317, 6.215, 27.148], [4.312, 7.67, 29.379], [6.45, 9.247, 29.373], [6.382, 10.714, 27.161], [4.316, 6.219, 31.617], [4.319, 7.696, 33.824], [6.464, 9.217, 33.721], [6.476, 10.782, 31.576]]}, "run_times": ["r²SCAN+rVV10 relaxation of a strained layer in VASP, 2 runs (32 atoms): 1,519 to 3,407 s each on 16 vCPUs (AMD EPYC).", "r²SCAN and HSE06 levels of a strained layer in VASP, 2 runs (32 atoms): 1,321 to 2,075 s each on 16 vCPUs (AMD EPYC, Intel Xeon).", "r²SCAN levels of a strained layer, without and with spin–orbit coupling, in VASP, 2 runs (32 atoms): 428 to 552 s each on 16 vCPUs (AMD EPYC).", "r²SCAN relaxation of the superlattice in VASP (128 atoms): 3,296 s on 60 vCPUs (Intel Xeon)."]}